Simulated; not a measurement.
{"formula": "As2Te3", "space_group": "C2/m", "property": "the elastic constants, and the bulk, shear and Young's moduli", "method": {"name": "small strains, starting from the crystal as relaxed in revPBE", "program": "our DFT code", "run_in": "revPBE", "as_run": ["Our DFT code strained the relaxed crystal, in revPBE."], "by_quantity": ["elastic constant C₁₁, elastic constant C₁₂, elastic constant C₁₃, elastic constant C₃₃, elastic constant C₄₄, elastic constant C₆₆: revPBE; from a calculation that gave no moduli"], "in_general": "The cell is strained slightly along each independent direction, its atoms are relaxed, and the elastic constants are read from the stresses, in the ground state's own method and magnetic order. The moduli are Hill's means for a dense polycrystal at 0 K. They say how a perfect crystal gives at first, and nothing of when it yields or breaks. Our DFT code, VASP or ABINIT gives the forces and stresses, and our own scripts fit the constants to them. Outside our DFT code they also relax the atoms, and they correct VASP's stress for its cutoff."}, "notes": ["Our DFT code strained the relaxed crystal, in revPBE."], "caution": "Some of these results are doubtful; see the notes after them.", "structure": {"cell": {"a": 21.677, "b": 4.077, "c": 10.462, "beta": 94.63}, "sites": [["As", "4i", 0.166, 0, 0.4305], ["As", "4i", 0.279, 0, 0.8603], ["Te", "4i", 0.1672, 0, 0.9766], ["Te", "4i", 0.2737, 0, 0.3281], ["Te", "4i", 0.3923, 0, 0.71]], "relaxed_in": "revPBE", "starting_structure": "a measured one from the Crystallography Open Database"}, "values": {"bulk_modulus_in_GPa": null, "shear_modulus_in_GPa": null, "Young's_modulus_in_GPa": null}, "notes_on_the_results": {"notes": ["Elastic constants in GPa (atoms relaxed under strains of about 1%, x along a and y in the plane of a and b): C₁₁ = 0.2, C₁₂ = 0.2, C₁₃ = 0.2, C₂₂ = 46.6, C₂₃ = 7.2, C₃₃ = 13.8, C₄₄ = 14.3, C₅₅ = 0.1, C₆₆ = 0.1, C₁₅ = 0.1, C₂₅ = −0.6, C₃₅ = −1.2, C₄₆ = −1.2.", "No moduli are given, since the strain ε₁ costs too little to tell whether the crystal is mechanically stable."], "on_the_method": {"caveats": ["Its layers, chains or molecules are all but unbound in this functional, so its volume probably depends on where the relaxation stopped."]}}, "run_times": {"this_calculation": ["Our DFT code, revPBE relaxation in a fixed cell for the elastic constants, 9 runs (10 atoms, 120 k-points): from 14 s (4 steps) to 98 s (6 steps) on 16 vCPUs, summing to 7.3 min.", "Our DFT code, revPBE single point for the elastic constants (10 atoms, 120 k-points): 13 s on 4 vCPUs (AMD EPYC).", "Together these used 2.0 vCPU-hours."]}}